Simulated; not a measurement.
{"material": "amorphous SiO₂/largely crystalline HfO₂ with an oxide layer of 75% Na and 25% Ta", "family": "dipole layers between amorphous silica and largely crystalline hafnia", "design": {"dopant": "Na", "codopant": "Ta", "share": 25}, "added_cations_1e14_per_cm2": {"Na": 5.44, "Ta": 1.81}, "method": "Learned potentials made this structure. NEP89 quenched the two films, and PET-MAD relaxed them, and then, with every mass set to 25 u, melted the middle of the stack at 5000 K, held it at 3200 K for 4.5 ps, cooled it to 1400 K in 9 ps and then to 100 K, and relaxed it. r²SCAN at 500 eV (PAW, Γ point, dipole correction) then relaxed it for up to 12 steps, towards 0.12 eV/Å. Atoms tagged 0 stayed where the potentials put them, and those tagged 2 moved as one body. The undoped stacks' and crystalline oxides' values were calculated beforehand in the DFT code, with the same PAW files. A threshold shift is the vacuum step of a blank, which is the same stack with a layer of HfO₂, less this stack's.", "check_against_measurements": "This method missed its check: for six elements, differences between mean shifts were 0.32 V off, where 0.25 was allowed and predicting no change gives 0.44. That supports a large change's direction, and not its size. The other quantities are unchecked. No measured shift was compared for Na.", "limits": "There is no silicon channel, gate metal or fixed charge, and the layer was put at the interface by hand. The potentials have no explicit long-range electrostatics. PET-MAD's energies favour large dipoles more than r²SCAN's do, so it probably exaggerates differences between layers. The slab's free faces can set its gap. The melt's height is fixed by an assumed volume for each oxide, which the added thickness mostly repeats.", "note": "This is one small glass. Its step scatters from glass to glass by 0.6 to 1.2 V, depending on the layer, so only the mean of many is a prediction. A state's shares are as the DFT code divides it among the atoms, and another division would give other shares.", "zero_of_the_shifts": "The blank only adds HfO₂ to HfO₂, which should shift nothing, yet its vacuum step lies 0.26 ± 0.05 V from that of the stack with no layer, for an unknown cause. So the zero of these shifts is unsure by about that much, and those from the blank were mostly more negative than the measured ones.", "threshold_shift_of_all_cells_V": {"mean": -1.334, "standard_error": 0.088, "cells": 127, "mean_from_the_stack_with_no_layer": -1.066}, "r2SCAN": {"vacuum_step_hafnia_less_silica_eV": -1.965, "slab_gap_eV": 2.837, "highest_filled_state_shares": {"O": 0.94, "Si": 0.05, "Hf": 0.0, "Na": 0.01, "Ta": 0.0}, "lowest_empty_state_shares": {"O": 0.41, "Si": 0.01, "Hf": 0.28, "Na": 0.02, "Ta": 0.27}, "threshold_shift_V": 0.305, "largest_force_left_eV_per_angstrom": 0.113, "dopants": {"Na": {"effective_coordination_number": 4.31, "oxygen_bond_angstrom": 2.397, "share_of_its_oxygens_on_Si": 0.57, "share_of_its_oxygens_on_Hf": 0.43}, "Ta": {"effective_coordination_number": 4.59, "oxygen_bond_angstrom": 1.905, "share_of_its_oxygens_on_Si": 0.1, "share_of_its_oxygens_on_Hf": 0.8}}, "Si_O_Si_bridges": 45, "oxygens_on_one_Si": 6, "O_O_bonds": 0}, "structure_from_the_learned_potentials": {"cell_angstrom": [10.5, 10.5, 28.0], "elements": "O O O O O O Si O O O O Si O Si O O O O O O Si Si O O O Si O O Si Si O O Si O O O Si Si O O O Si O Si O Si O O O O O Si Si Si O O Si Si O Si O Si O Si O O O Si O O O Si O Hf Hf O O Hf O Hf Hf O O Hf O O Hf O O O O O Hf Hf Hf O O O O O O Hf O Hf O O O Hf O Hf O Hf Hf Hf O O Hf O O O O O O Hf O O O O O O O O Hf O O O Hf Hf O O Hf Hf O O O Na Na O Na Na O O O Ta O Na Ta Na O O", "tags": "0111001010010010101010111001010000101100101101000110011100100100110111011222112211222222211111112221222212221112211111212111122211211221212221111111111111111111", "positions_angstrom": [[5.513, 0.102, 5.338], [9.65, 0.756, 9.68], [0.313, 6.068, 11.876], [6.813, 6.449, 9.452], [1.048, 9.253, 6.102], [4.401, 6.578, 8.227], [4.322, 3.577, 9.461], [0.268, 1.223, 5.297], [4.794, 3.085, 13.06], [9.171, 1.807, 7.284], [7.974, 6.078, 5.169], [4.583, 1.889, 12.079], [6.774, 4.021, 6.148], [9.333, 6.546, 7.911], [8.331, 0.13, 11.82], [2.059, 8.61, 8.416], [0.179, 8.371, 10.438], [5.366, 3.629, 8.229], [9.48, 6.334, 9.54], [2.837, 3.448, 8.789], [5.596, 7.357, 9.086], [8.251, 4.642, 5.948], [4.359, 4.943, 10.34], [7.182, 6.395, 13.832], [1.399, 4.582, 13.754], [6.03, 10.327, 8.353], [4.247, 4.987, 6.185], [6.437, 10.4, 9.946], [10.263, 1.562, 8.436], [1.73, 8.389, 9.962], [8.074, 7.434, 7.356], [4.642, 2.486, 5.93], [9.298, 1.867, 5.663], [9.106, 3.44, 5.226], [9.219, 2.637, 11.583], [2.879, 0.58, 5.838], [6.79, 10.239, 11.538], [3.612, 6.346, 10.697], [4.71, 0.629, 7.812], [7.489, 8.835, 5.242], [3.162, 1.068, 12.354], [4.408, 0.924, 6.222], [8.739, 7.46, 11.986], [1.955, 0.526, 11.419], [7.22, 0.104, 7.299], [1.597, 5.132, 12.28], [5.75, 8.758, 8.115], [9.016, 5.047, 7.337], [2.831, 7.26, 6.281], [1.897, 1.529, 10.164], [2.386, 9.54, 10.889], [1.318, 0.357, 6.218], [1.547, 7.996, 7.008], [1.614, 3.069, 9.788], [3.026, 5.971, 12.187], [1.632, 3.985, 11.108], [7.268, 7.373, 5.923], [4.265, 6.544, 6.605], [5.764, 0.736, 12.309], [5.257, 3.793, 6.616], [1.049, 0.831, 7.755], [7.794, 7.86, 13.241], [5.643, 7.14, 5.962], [7.098, 10.354, 5.687], [4.675, 2.366, 10.485], [4.689, 7.548, 10.524], [0.276, 7.023, 7.291], [9.532, 1.123, 11.291], [2.218, 6.838, 10.056], [0.228, 3.058, 8.952], [8.124, 0.929, 5.025], [9.91, 7.046, 10.96], [0.504, 10.241, 17.192], [0.396, 1.968, 22.544], [0.397, 7.223, 22.542], [5.649, 3.121, 22.966], [3.74, 2.362, 17.228], [5.39, 3.653, 17.477], [9.15, 8.372, 22.967], [9.147, 9.808, 21.438], [0.346, 0.907, 18.758], [2.223, 8.424, 15.37], [2.142, 8.37, 22.968], [7.396, 7.224, 22.547], [7.396, 0.719, 20.958], [3.896, 0.718, 20.956], [2.147, 4.557, 21.445], [5.647, 8.372, 22.975], [9.147, 5.93, 22.916], [5.517, 4.764, 19.25], [5.849, 4.277, 15.601], [5.649, 10.039, 19.281], [5.625, 8.776, 17.574], [1.941, 8.921, 17.452], [7.494, 0.614, 18.849], [2.11, 7.38, 18.899], [7.4, 3.445, 21.151], [3.897, 5.97, 20.96], [0.4, 5.961, 20.963], [7.4, 4.562, 17.513], [0.398, 3.436, 21.153], [3.896, 7.221, 22.547], [5.644, 0.681, 22.912], [2.146, 9.806, 21.437], [3.876, 9.955, 17.405], [0.396, 8.685, 21.144], [2.149, 5.928, 22.917], [5.648, 4.561, 21.441], [4.007, 7.406, 17.12], [3.888, 0.91, 18.781], [0.308, 7.68, 17.153], [5.646, 9.809, 21.443], [9.15, 4.559, 21.444], [7.316, 6.112, 18.858], [5.634, 7.33, 19.05], [9.236, 4.83, 19.24], [2.126, 3.528, 17.847], [7.455, 9.705, 17.304], [2.145, 3.118, 22.974], [2.149, 2.065, 19.196], [3.897, 3.444, 21.156], [0.571, 4.958, 17.337], [2.153, 4.86, 19.381], [3.812, 6.211, 18.876], [3.701, 4.85, 17.354], [9.146, 0.678, 22.911], [3.898, 8.692, 21.158], [0.396, 0.711, 20.959], [8.894, 7.33, 18.651], [5.889, 1.935, 18.461], [7.396, 5.971, 20.963], [8.842, 2.036, 18.387], [8.856, 8.125, 16.609], [9.147, 3.12, 22.97], [5.645, 5.93, 22.915], [5.421, 8.917, 15.421], [7.397, 1.975, 22.54], [0.288, 6.353, 18.796], [7.396, 8.692, 21.156], [2.145, 0.676, 22.909], [3.896, 1.971, 22.541], [9.382, 3.72, 17.386], [2.099, 10.083, 19.252], [9.225, 10.172, 19.375], [9.104, 6.288, 15.869], [8.141, 4.384, 9.776], [6.665, 10.46, 14.428], [6.953, 7.034, 16.831], [10.022, 3.272, 13.542], [3.54, 4.021, 14.555], [0.442, 0.582, 12.04], [6.682, 8.859, 12.491], [4.234, 6.21, 14.434], [3.964, 7.754, 15.258], [8.41, 8.588, 14.578], [5.381, 5.19, 12.706], [7.434, 5.369, 15.495], [0.796, 6.229, 15.225], [8.632, 3.853, 15.434], [0.503, 2.454, 17.258]]}, "structure_after_r2SCAN": {"cell_angstrom": [10.5, 10.5, 28.0], "elements": "O O O O O O Si O O O O Si O Si O O O O O O Si Si O O O Si O O Si Si O O Si O O O Si Si O O O Si O Si O Si O O O O O Si Si Si O O Si Si O Si O Si O Si O O O Si O O O Si O Hf Hf O O Hf O Hf Hf O O Hf O O Hf O O O O O Hf Hf Hf O O O O O O Hf O Hf O O O Hf O Hf O Hf Hf Hf O O Hf O O O O O O Hf O O O O O O O O Hf O O O Hf Hf O O Hf Hf O O O Na Na O Na Na O O O Ta O Na Ta Na O O", "tags": "0111001010010010101010111001010000101100101101000110011100100100110111011222112211222222211111112221222212221112211111212111122211211221212221111111111111111111", "positions_angstrom": [[5.513, 0.102, 5.338], [9.654, 0.777, 9.696], [0.253, 6.209, 11.881], [6.792, 6.466, 9.488], [1.048, 9.253, 6.102], [4.401, 6.578, 8.227], [4.311, 3.592, 9.449], [0.268, 1.223, 5.297], [4.636, 3.253, 13.002], [9.171, 1.807, 7.284], [7.974, 6.078, 5.169], [4.527, 2.003, 12.079], [6.774, 4.021, 6.148], [9.333, 6.546, 7.911], [8.298, 0.253, 11.837], [2.059, 8.61, 8.416], [0.161, 8.446, 10.335], [5.366, 3.629, 8.229], [9.478, 6.333, 9.525], [2.837, 3.448, 8.789], [5.579, 7.364, 9.097], [8.251, 4.642, 5.948], [4.327, 4.962, 10.318], [7.114, 6.67, 13.535], [1.296, 4.705, 13.719], [6.03, 10.327, 8.353], [4.247, 4.987, 6.185], [6.428, 10.557, 9.905], [10.263, 1.562, 8.436], [1.727, 8.426, 9.951], [8.074, 7.434, 7.356], [4.642, 2.486, 5.93], [9.298, 1.867, 5.663], [9.106, 3.44, 5.226], [9.266, 2.7, 11.576], [2.879, 0.58, 5.838], [6.751, 10.444, 11.479], [3.563, 6.354, 10.67], [4.71, 0.629, 7.812], [7.489, 8.835, 5.242], [3.173, 1.072, 12.361], [4.408, 0.924, 6.222], [8.704, 7.686, 11.804], [1.946, 0.553, 11.436], [7.22, 0.104, 7.299], [1.502, 5.196, 12.226], [5.75, 8.758, 8.115], [9.016, 5.047, 7.337], [2.831, 7.26, 6.281], [1.877, 1.571, 10.198], [2.375, 9.557, 10.912], [1.318, 0.357, 6.218], [1.547, 7.996, 7.008], [1.593, 3.098, 9.771], [2.962, 5.966, 12.149], [1.533, 4.057, 11.059], [7.268, 7.373, 5.923], [4.265, 6.544, 6.605], [5.801, 0.962, 12.306], [5.257, 3.793, 6.616], [1.049, 0.831, 7.755], [7.711, 8.118, 12.981], [5.643, 7.14, 5.962], [7.098, 10.354, 5.687], [4.64, 2.391, 10.474], [4.64, 7.557, 10.515], [0.276, 7.023, 7.291], [9.549, 1.18, 11.296], [2.167, 6.859, 10.047], [0.224, 3.064, 8.921], [8.124, 0.929, 5.025], [9.887, 7.142, 10.881], [0.376, 10.763, 16.757], [0.243, 2.519, 22.128], [0.244, 7.774, 22.127], [5.496, 3.672, 22.55], [3.593, 2.854, 16.865], [5.24, 4.132, 17.123], [8.998, 8.924, 22.551], [8.995, 10.359, 21.023], [0.198, 1.417, 18.328], [2.109, 8.895, 14.95], [1.989, 8.922, 22.553], [7.243, 7.776, 22.132], [7.243, 1.27, 20.542], [3.743, 1.27, 20.54], [1.994, 5.108, 21.03], [5.494, 8.924, 22.559], [8.994, 6.482, 22.5], [5.358, 5.293, 18.86], [5.713, 4.675, 15.249], [5.506, 10.556, 18.867], [5.487, 9.286, 17.164], [1.802, 9.43, 16.988], [7.358, 1.123, 18.436], [1.989, 7.91, 18.457], [7.247, 3.996, 20.735], [3.744, 6.521, 20.545], [0.247, 6.513, 20.547], [7.237, 5.009, 17.193], [0.245, 3.987, 20.738], [3.743, 7.772, 22.131], [5.491, 1.232, 22.497], [1.993, 10.357, 21.022], [3.729, 10.46, 16.993], [0.244, 9.237, 20.728], [1.996, 6.48, 22.501], [5.495, 5.113, 21.026], [3.905, 7.923, 16.665], [3.726, 1.406, 18.366], [0.17, 8.178, 16.752], [5.493, 10.36, 21.027], [8.998, 5.11, 21.029], [7.154, 6.626, 18.463], [5.476, 7.854, 18.666], [9.106, 5.353, 18.847], [1.983, 4.035, 17.446], [7.341, 10.21, 16.882], [1.992, 3.669, 22.558], [1.986, 2.588, 18.801], [3.744, 3.995, 20.741], [0.463, 5.46, 16.959], [2.01, 5.396, 18.973], [3.675, 6.742, 18.438], [3.566, 5.355, 16.944], [8.993, 1.229, 22.495], [3.745, 9.244, 20.742], [0.243, 1.263, 20.543], [8.757, 7.836, 18.315], [5.755, 2.422, 18.059], [7.243, 6.522, 20.547], [8.707, 2.541, 17.999], [8.716, 8.554, 16.295], [8.994, 3.672, 22.555], [5.492, 6.482, 22.5], [5.347, 9.479, 15.056], [7.244, 2.526, 22.124], [0.173, 6.861, 18.395], [7.243, 9.244, 20.74], [1.992, 1.227, 22.494], [3.743, 2.522, 22.126], [9.262, 4.241, 17.02], [1.948, 10.605, 18.826], [9.086, 10.68, 18.961], [8.962, 6.624, 15.704], [8.048, 4.432, 9.678], [6.92, 10.883, 14.309], [6.799, 7.5, 16.486], [10.02, 3.316, 13.553], [3.507, 4.552, 14.347], [0.433, 0.595, 12.058], [6.544, 9.012, 12.266], [4.31, 6.768, 14.084], [3.9, 8.326, 14.799], [8.338, 8.89, 14.281], [5.445, 5.298, 12.497], [7.306, 5.74, 15.198], [0.614, 6.677, 14.812], [8.483, 4.22, 15.102], [0.354, 2.959, 16.857]]}, "run_times": ["melt and quench of 2 cells with the learned potential PET-MAD, 64 runs (160 atoms): 1,994 to 6,026 s each on 4 vCPUs (AMD EPYC, Intel Xeon).", "r²SCAN relaxation, 127 runs (160 atoms): 106 to 1,113 s each on 16 vCPUs (AMD EPYC, Intel Xeon).", "HSE06 single point, 4 runs (160 atoms): 590 to 739 s each on 16 vCPUs (AMD EPYC, Intel Xeon)."]}